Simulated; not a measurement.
{"formula": "Zn2(O2)F4", "space_group": "C2/m", "property": "orbital make-up of the electronic states", "method": {"name": "r²SCAN+rVV10, with Löwdin's projections of the states", "program": "our DFT code", "known_error": "In our tests on 61 crystals, our DFT code and VASP agreed within 0.05 eV on a centre and 1 point on a share nine times in ten, but another choice of orbitals often changes a share by 10 to 60% of itself, and typically moves a centre by 0.1 eV, or by 0.3 for an early metal's d and 0.7 for a metal's p."}, "notes": ["Our DFT code projects the states on free atoms' orbitals, made orthogonal by Löwdin's method, and our own script averages over energy, so counts and shares are approximate.", "A shell's centre is the mean energy of the middle 80% of its filled states, over all its element's atoms, and its marks are the means around their 10% and 90% points. Its count includes its share of the bonds, so a formally empty shell has one too.", "What a shell has below the lowest energy that is counted, as in the 2s bands of N, O and F, is left out, so its count can be short.", "In our tests against measurement (in arXiv:1505.05245 and arXiv:2007.11150), r²SCAN put the d states of Zn and Cd 1.6 to 3.2 eV too high.", "Energies are from the valence-band top, and states are counted down to −12 eV, or −17 for Zn 3d. A shell may have gaps between its marks, so its centre is a mean and needn't be a level. Weight in a distant band can pull a mark far out, and the centre too.", "The shares of the highest filled and the lowest empty state are means over any states that are degenerate with them. Those within 0.3 eV can differ, since a flatter band nearby can outweigh that state.", "The rest of the states lies in shells that aren't named, such as most elements' outer s, or in no orbital, as between the atoms. Most metals' empty p shells aren't projected on, so their neighbours' counts and shares take in part of that weight.", "The remaining notes are on the crystal's structure and ground state.", "Where the moments lie on non-metals, the gap in r²SCAN+rVV10 can be far narrower than a hybrid functional's.", "r²SCAN+rVV10 can choose the wrong magnetic order, or give one to a crystal that really has none."], "caution": "The crystal's structure or ground state is in some doubt; see the notes after the results.", "structure": {"cell": {"a": 5.392, "b": 3.104, "c": 12.287, "beta": 98.81}, "sites": [["Zn", "4i", 0.0614, 0, 0.1739], ["O", "4i", 0.4995, 0, 0.5489], ["F", "4i", 0.2442, 0, 0.7465], ["F", "4i", 0.3669, 0, 0.0943]], "relaxed_in": "r²SCAN+rVV10", "starting_structure": "a calculated one from the Alexandria database"}, "values": {"filled_shells": {"Zn 3d": {"electrons_per_atom": 10.0, "centre_eV": -4.65, "lower_mark_eV": -6.3, "upper_mark_eV": -2.5}, "O 2p": {"electrons_per_atom": 3.7, "centre_eV": -4.72, "lower_mark_eV": -7.4, "upper_mark_eV": -0.2}, "F 2p": {"electrons_per_atom": 5.8, "centre_eV": -4.37, "lower_mark_eV": -6.4, "upper_mark_eV": -2.2}}, "shares_within_0.3_eV_of_the_valence_band_top_percent": {"O 2p": 99}, "shares_within_0.3_eV_of_the_conduction_band_bottom_percent": {"O 2p": 98, "the rest": 2}, "shares_of_the_highest_filled_state_percent": {"O 2p": 100}, "shares_of_the_lowest_empty_state_percent": {"O 2p": 98, "the rest": 2}}, "ground_state": {"method": "r²SCAN+rVV10", "program": "our DFT code", "energy_above_hull_meV_per_atom": 76, "magnetic_order": "antiferromagnetic"}, "notes_on_the_results": {"notes": ["The remaining notes are on the crystal's structure and ground state.", "In its magnetic order, a distortion strains the crystal by up to 0.7% and shifts atoms by up to 0.05 Å, which is averaged out in the structure that is given."]}, "run_times": {"this_property": ["Our DFT code, r²SCAN+rVV10 single point with density of states (16 atoms, 120 k-points, 990-point k-mesh for the density of states, spin-polarised): 1.7 min on 16 vCPUs (Intel Xeon)."]}}